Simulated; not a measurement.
{"formula": "SrBeHf2N4", "space_group": "Cmcm", "property": "spin–orbit splittings at the band edges", "method": {"name": "r²SCAN with spin–orbit coupling", "program": "dft", "known_error": "In our tests on 11 semiconductors with no atom heavier than tellurium, r²SCAN's split-off energies were typically 5% under the measured ones (in Carrier and Wei, arXiv:cond-mat/0403409), while its gaps are usually too narrow, and its spin splittings have had only one test against measurement (Sakano et al., arXiv:1205.3005)."}, "notes": ["The bands, and so the gap, were made self-consistent with spin–orbit coupling, with no atom moved.", "The crystal has an inversion, which with time reversal keeps every level twofold, so no band's spins are split.", "Coordinates of k are in the reciprocal axes of the conventional cell."], "values": {"r²SCAN_gap_without_the_coupling_eV": 1.0, "r²SCAN_gap_with_the_coupling_eV": 0.98, "valence_top_at": "Γ", "conduction_bottom_at": "zone-boundary point k = (0, 1, 0)", "valence_spin_splitting_meV": 0, "valence_spin_splitting_coefficient_α_eV_Å": 0, "conduction_spin_splitting_meV": 0, "conduction_spin_splitting_coefficient_α_eV_Å": 0}, "structure": {"cell": {"a": 3.235, "b": 10.961, "c": 10.811}, "sites": [["Sr", "4c", 0, 0.0986, 0.25], ["Be", "4c", 0, 0.824, 0.25], ["Hf", "8f", 0, 0.3651, 0.0547], ["N", "4a", 0, 0, 0], ["N", "4c", 0, 0.4093, 0.25], ["N", "8f", 0, 0.2563, 0.6134]], "relaxed_in": "r²SCAN", "starting_structure": "a calculated one from the Alexandria database"}, "ground_state": {"method": "r²SCAN", "program": "dft", "energy_above_hull_meV_per_atom": 0, "magnetic_order": "none"}, "notes_on_the_results": {"notes": ["Without the coupling, neither edge is a threefold level that lies clear of the other bands, so no split-off energy is given.", "The remaining notes are on the crystal's structure and ground state.", "At its size, the gap in r²SCAN is typically 20 to 40% too narrow, by our tests, and can be under half the real one."]}, "run_times": {"this_property": ["r²SCAN+SOC single point with band energies (16 atoms, 80 k-points, with a search for the band edges over many further k-points): 22 s on 16 vCPUs (Intel Xeon)."]}}